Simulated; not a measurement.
{"series": "Loss of a proton from La(III) with n × peroxide, at a net charge of +3 − n", "what_changes": "the number of ligands, n", "about": "These values are gathered from the members' own records, and the series may have further members that aren't given here. A pair of members is compared in the methods that have both. The methods disagree on it if two put it in opposite orders, each by more than any stated margin, and it's otherwise too close to tell if one is within that margin. Signs are counted likewise. A percentage is null where the mean size is within the margin. Agreement between methods doesn't show that they're right.", "quantities": [{"quantity": "pKa, with 12 outer waters", "methods_and_checks": ["Single points in def2-TZVPD and SMD water, with any CCSD(T) in a local approximation (DLPNO) and near its basis limit, on B3LYP-D4's structures and vibrations of the lowest forms that a learned potential proposed, at 25 °C. Any CCSD(T) has ωB97M-V's outer waters. All methods share their arrangements, which scatter by about 6 kJ/mol a solute, so small differences between members may be chance. Against 183 pKa values of complexes and oxoacids that were measured, or follow from measured constants, ωB97M-V's values with 12 outer waters were 1.6 powers of ten off on average (26% of their mean size), with a mean error of −0.3. The other methods' average misses were: PBE0-D3(BJ) 2.2, r²SCAN-D4 2.6, CCSD(T) 2.1 (on 81). Between like-charged cases that differ only in the ion or the ligand, the 1548 changes were off by 55% of their measured mean size, and 90% of the 1221 of a power of ten or more had the right sign. Within one oxidation state, the 563 changes were off by 80% of their measured mean size, and 85% of the 362 of a power of ten or more had the right sign. The check of ωB97M-V, whose marks were 2 powers of ten, 50% and 85%, was missed. "], "members": [{"member": "n = 1", "note": "[La(HO₂)(H₂O)₇]²⁺ ⇌ [La(HO₂)(OH)(H₂O)₆]⁺ + H⁺.", "ωB97M-V": 9.7, "PBE0-D3(BJ)": 6.8, "r²SCAN-D4": 6.9}, {"member": "n = 2", "note": "[La(HO₂)₂(H₂O)₅]⁺ ⇌ [La(HO₂)₂(OH)(H₂O)₃] + H₂O + H⁺.", "ωB97M-V": 12.6, "PBE0-D3(BJ)": 9.3, "r²SCAN-D4": 10.2}], "agreement": {"margin": 0.5, "all methods": {"on_each_member's_sign": {"agree": 2, "disagree": 0}, "on_each_pair's_order": {"agree": 1, "disagree": 0}}, "PBE0-D3(BJ) against ωB97M-V": {"on_each_member's_sign": {"agree": 2, "disagree": 0}, "on_each_pair's_order": {"agree": 1, "disagree": 0}, "mean_difference": -3.1, "mean_absolute_difference_as_percent_of_the_mean_size": 27.8, "mean_absolute_difference_in_changes_between_members_as_percent_of_their_mean_size": 13.8}, "r²SCAN-D4 against ωB97M-V": {"on_each_member's_sign": {"agree": 2, "disagree": 0}, "on_each_pair's_order": {"agree": 1, "disagree": 0}, "mean_difference": -2.6, "mean_absolute_difference_as_percent_of_the_mean_size": 23.3, "mean_absolute_difference_in_changes_between_members_as_percent_of_their_mean_size": 13.8}}}, {"quantity": "pKa, with no outer waters", "methods_and_checks": ["Single points in def2-TZVPD and SMD water, with any CCSD(T) in a local approximation (DLPNO) and near its basis limit, on B3LYP-D4's structures and vibrations of the lowest forms that a learned potential proposed, at 25 °C. Each species' form was chosen by ωB97M-V, allowing for outer waters, and so needn't be its lowest without them, or in another method. Against 184 pKa values of complexes and oxoacids that were measured, or follow from measured constants, ωB97M-V's values with no outer waters were 3.7 powers of ten off on average (61% of their mean size), with a mean error of −1.6. The other methods' average misses were: PBE0-D3(BJ) 3.7, r²SCAN-D4 3.6, LC-ωPBE-D3(BJ) 3.8, CCSD(T) 4.3 (on 98). Between like-charged cases that differ only in the ion or the ligand, the 1583 changes were off by 91% of their measured mean size, and 87% of the 1256 of a power of ten or more had the right sign. Within one oxidation state, the 564 changes were off by 118% of their measured mean size, and 85% of the 363 of a power of ten or more had the right sign. The check of ωB97M-V, whose marks were 2 powers of ten, 50% and 85%, was missed. "], "members": [{"member": "n = 1", "note": "[La(HO₂)(H₂O)₇]²⁺ ⇌ [La(HO₂)(OH)(H₂O)₆]⁺ + H⁺.", "ωB97M-V": 12.6, "PBE0-D3(BJ)": 14.2, "r²SCAN-D4": 12.7, "LC-ωPBE-D3(BJ)": 15.1}, {"member": "n = 2", "note": "[La(HO₂)₂(H₂O)₅]⁺ ⇌ [La(HO₂)₂(OH)(H₂O)₃] + H₂O + H⁺.", "ωB97M-V": 13.0, "PBE0-D3(BJ)": 13.9, "r²SCAN-D4": 13.8, "LC-ωPBE-D3(BJ)": 14.7}], "agreement": {"margin": 0.5, "all methods": {"on_each_member's_sign": {"agree": 2, "disagree": 0}, "on_each_pair's_order": {"agree": 0, "disagree": 0, "too_close_to_tell": 1}}, "PBE0-D3(BJ) against ωB97M-V": {"on_each_member's_sign": {"agree": 2, "disagree": 0}, "on_each_pair's_order": {"agree": 0, "disagree": 0, "too_close_to_tell": 1}, "mean_difference": 1.25, "mean_absolute_difference_as_percent_of_the_mean_size": 9.8, "mean_absolute_difference_in_changes_between_members_as_percent_of_their_mean_size": null}, "r²SCAN-D4 against ωB97M-V": {"on_each_member's_sign": {"agree": 2, "disagree": 0}, "on_each_pair's_order": {"agree": 0, "disagree": 0, "too_close_to_tell": 1}, "mean_difference": 0.45, "mean_absolute_difference_as_percent_of_the_mean_size": 3.5, "mean_absolute_difference_in_changes_between_members_as_percent_of_their_mean_size": null}, "LC-ωPBE-D3(BJ) against ωB97M-V": {"on_each_member's_sign": {"agree": 2, "disagree": 0}, "on_each_pair's_order": {"agree": 0, "disagree": 0, "too_close_to_tell": 1}, "mean_difference": 2.1, "mean_absolute_difference_as_percent_of_the_mean_size": 16.4, "mean_absolute_difference_in_changes_between_members_as_percent_of_their_mean_size": null}}}]}